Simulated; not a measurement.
{"formula": "C14H8CuF4O5", "space_group": "P-1", "property": "band gap", "method": {"name": "HSE06, without phonons or spin–orbit coupling", "program": "dft", "known_error": "In our tests on nine magnetic oxides of copper, HSE06's gap was always wider than the measured one, by 1.4 eV on average."}, "notes": ["Excitations within a partly filled d shell can absorb light far below this gap.", "Coordinates of k are in the reciprocal axes of the conventional cell.", "The remaining notes are on the crystal's structure and ground state.", "r²SCAN binds monovalent Cu in oxides too weakly against divalent Cu and the metal, by about 0.1 eV for each Cu atom in our test against measurement. So it makes Cu₂O unstable against CuO and Cu, though the real one is stable.", "r²SCAN+rVV10 can choose the wrong magnetic order, or give one to a crystal that really has none."], "values": {"band_gap_eV": 3.55, "gap_type": "direct", "valence_top_at": "zone-boundary point k = (0, 0.5, 0.5)", "conduction_bottom_at": "zone-boundary point k = (0, 0.5, 0.5)", "least_direct_gap_eV": 3.55, "sizes_of_the_largest_moments_within_atomic_spheres_μB": {"Cu": 0.75}}, "structure": {"cell": {"a": 7.239, "b": 9.514, "c": 9.935, "alpha": 84.28, "beta": 83.71, "gamma": 87.06}, "sites": [["Cu", "2i", 0.154, 0.4485, 0.0345], ["H", "2i", 0.1074, 0.9382, 0.6056], ["H", "2i", 0.2025, 0.1704, 0.355], ["H", "2i", 0.3019, 0.4876, 0.3099], ["H", "2i", 0.4467, 0.0761, 0.1859], ["H", "2i", 0.485, 0.301, 0.0315], ["H", "2i", 0.4915, 0.7026, 0.2602], ["H", "2i", 0.4776, 0.1426, 0.5558], ["H", "2i", 0.4856, 0.5803, 0.8808], ["C", "2i", 0.0004, 0.9744, 0.6803], ["C", "2i", 0.0365, 0.0819, 0.7564], ["C", "2i", 0.0645, 0.7326, 0.0827], ["C", "2i", 0.0972, 0.8609, 0.1499], ["C", "2i", 0.1738, 0.0836, 0.2986], ["C", "2i", 0.1587, 0.5686, 0.7634], ["C", "2i", 0.2353, 0.5242, 0.5179], ["C", "2i", 0.2484, 0.6079, 0.6229], ["C", "2i", 0.2695, 0.9225, 0.1345], ["C", "2i", 0.3106, 0.0327, 0.2044], ["C", "2i", 0.3189, 0.5563, 0.3876], ["C", "2i", 0.3547, 0.7262, 0.5917], ["C", "2i", 0.4221, 0.6771, 0.3612], ["C", "2i", 0.4411, 0.7638, 0.4633], ["O", "2i", 0.0126, 0.405, 0.2138], ["O", "2i", 0.0875, 0.2736, 0.9666], ["O", "2i", 0.1937, 0.6376, 0.0844], ["O", "2i", 0.2644, 0.5101, 0.848], ["O", "2i", 0.4183, 0.363, 0.093], ["F", "2i", 0.1394, 0.4058, 0.5472], ["F", "2i", 0.2054, 0.137, 0.7351], ["F", "2i", 0.3728, 0.8073, 0.6932], ["F", "2i", 0.4047, 0.8723, 0.0447]], "relaxed_in": "r²SCAN+rVV10", "starting_structure": "a measured one from the Crystallography Open Database"}, "ground_state": {"method": "r²SCAN+rVV10", "program": "dft", "energy_above_hull_meV_per_atom": 263, "band_gap_eV": 1.65, "magnetic_order": "antiferromagnetic"}, "notes_on_the_results": {"notes": ["The conduction bands are as low at the zone-boundary point k = (0.5, 0, 0), to within 0.01 eV.", "The remaining notes are on the crystal's structure and ground state.", "Its volume ends 6% smaller than in the measured structure from which it began. The calculation leaves out thermal and zero-point expansion."]}, "run_times": {"this_property": ["HSE06 single point with band energies (64 atoms, 12 k-points, bands at 6 k-points, spin-polarised): 3.3 min on 32 vCPUs (Intel Xeon)."]}}